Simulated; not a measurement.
{"formula": "Sc2Ir5AlSi2", "space_group": "P4/mbm", "property": "electric field gradients and quadrupole couplings", "method": {"name": "r²SCAN", "program": "dft", "known_error": "These runs use's own PAW data, which differ from the ground state's."}, "notes": ["The gradients are for atoms at rest. Vzz is the tensor's principal value of largest size. A coupling is the size of eQVzz/h, for the isotope's tabulated quadrupole moment Q (Stone, IAEA, INDC(NDS)-0833, 2021). A site's number counts its element's sites in the structure's order.", "Spin–orbit coupling is left out, which can move the gradients at and beside Ir. In our tests it moved some heavy elements' by next to nothing, and Bi's in Bi₂Se₃ by over half."], "caution": "Some of these results are doubtful; see the notes after them.", "values": {"sites": {"Sc": {"Vzz_1e21_V_per_m2": 2.33, "asymmetry": 0.33, "isotope": "45Sc", "quadrupole_coupling_size_MHz": 12.4, "highest_NQR_line_MHz": 2.62}, "Ir1": {"Vzz_1e21_V_per_m2": 16.9, "asymmetry": 0.62, "Vzz_axis": "along c", "isotope": "191Ir", "quadrupole_coupling_size_MHz": 333, "highest_NQR_line_MHz": 177}, "Ir2": {"Vzz_1e21_V_per_m2": 22.1, "asymmetry": 0.64, "Vzz_axis": "along c", "isotope": "191Ir", "quadrupole_coupling_size_MHz": 435, "highest_NQR_line_MHz": 232}, "Al": {"Vzz_1e21_V_per_m2": 0.25, "asymmetry": 0.0, "isotope": "27Al", "quadrupole_coupling_size_MHz": 0.903, "highest_NQR_line_MHz": 0.271}, "Si": {"Vzz_1e21_V_per_m2": -1.69, "asymmetry": 0.18}}}, "structure": {"cell": {"a": 9.393, "c": 3.416}, "sites": [["Sc", "4g", 0.1734, 0.6734, 0], ["Ir", "2c", 0, 0.5, 0.5], ["Ir", "8j", 0.0697, 0.207, 0.5], ["Al", "2a", 0, 0, 0], ["Si", "4g", 0.3733, 0.8733, 0]], "relaxed_in": "r²SCAN", "starting_structure": "a calculated one from the Alexandria database"}, "ground_state": {"method": "r²SCAN", "program": "dft", "energy_above_hull_meV_per_atom": 45, "magnetic_order": "none"}, "notes_on_the_results": {"notes": ["By Löwdin's projections in the DFT code, Ir1's d orbitals hold 8.12 electrons, and dxy + dx²−y² − (dxz + dyz)/2 − dz² is −0.05, with z along the axis of Vzz; Ir2's d orbitals hold 8.11 electrons, and dxy + dx²−y² − (dxz + dyz)/2 − dz² is −0.03, with z along the axis of Vzz. These counts move charge from anions to cations, so they compare only between sites with like neighbours, and to about 0.03 electron. A positive imbalance makes Vzz more positive, but uneven p orbitals, which aren't counted, often outweigh it.", "The gradient at Ir1 and Ir2 is less sure than the known error says.", "At Sc, Al and Si, a coarser mesh of k-points may change the gradient by up to a quarter, or by 0.04 × 10²¹ V/m² where it is small."]}, "run_times": {"this_property": ["r²SCAN single point with electric field gradients (20 atoms, 600 k-points): 2.4 min on 4 vCPUs (Intel Xeon).", "r²SCAN single point with electric field gradients on a coarser k-mesh as a check (20 atoms, 288 k-points): 97 s on 4 vCPUs (Intel Xeon).", "r²SCAN single point (20 atoms, 288 k-points): 16 s on 16 vCPUs (AMD EPYC).", "Together these used 20 vCPU-minutes."]}}